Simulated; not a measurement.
{"formula": "CuAuIn2Se4", "space_group": "I-42m", "property": "relaxed structure and formation energy", "method": {"name": "r²SCAN+rVV10", "program": "dft", "known_error": "On compounds with a large volume per atom in our tests, it missed measured formation enthalpies by 0.06 eV per atom and volumes by 1.7% on average. Its competing phases and elements may have used any of our builds. Put on one zero, their energies agreed within 0.13 meV per atom in nine of ten, but about one magnetic run in fifty ended in another state."}, "notes": ["A learned potential took the relaxation's first steps, and DFT finished it. No distortion of lower symmetry was looked for, except any that an order of spins or orbitals brings, so the crystal may be unstable against one.", "The values with spin–orbit coupling rest on a further run, with no atom moved. All the others leave it out.", "The hull is built from a list of measured and predicted phases of these elements, in the same method. Most of those were relaxed by a learned potential and then loosely by DFT, which in a few left the potential's cell as it was.", "In our tests the cohesive energies of 22 transition metals missed by 0.4 eV per atom on average, and a compound carries its elements' errors in proportion.", "The formation energy is relative to fcc Cu, fcc Au, fcc In and trigonal Se.", "Our list of phases has no other structure of this formula, so none was compared.", "r²SCAN+rVV10 puts Cu's and Ag's filled d levels too high, so such a compound's gap is typically 0.6 to 1.1 eV too narrow, and can close."], "caution": "Some of these results are doubtful; see the notes after them.", "values": {"formation_energy_eV_per_atom": -0.436, "energy_above_hull_meV_per_atom": 55, "cohesive_energy_eV_per_atom": 3.44, "band_gap_eV": 0.0, "states_at_fermi_level_per_eV_per_atom": 0.007, "unenhanced_sommerfeld_coefficient_mJ_per_K2_per_mol_of_atoms": 0.017, "density_g_per_cm3": 6.54, "volume_Å3_per_atom": 25.6, "magnetic_order": "none", "formation_energy_with_spin_orbit_eV_per_atom": -0.431, "band_gap_with_spin_orbit_eV": 0.0, "states_at_fermi_level_with_spin_orbit_per_eV_per_atom": 0.0, "dimensions_of_bonding": 3, "is_polar": false, "nearest_neighbours_Å": {"Cu–Se": 2.39, "Au–Se": 2.6, "In–Se": 2.62}, "neighbours": {"Cu": "4 Se at 2.39 Å [CuSe₄ tetrahedron]", "Au": "4 Se at 2.60 Å [AuSe₄ tetrahedron, angles 106 to 117°]", "In": "4 Se at 2.62 Å [InSe₄ tetrahedron]", "Se": "1 Cu at 2.39 Å, 1 Au at 2.60 Å and 2 In at 2.62 Å"}, "lowest_mixture_of_other_formulas": [{"formula": "CuIn5Se8", "space_group": "C2", "share_of_atoms": 0.438, "formation_energy_eV_per_atom": -0.638, "structure_is_by_analogy": true}, {"formula": "CuInSe2", "space_group": "I-42d", "share_of_atoms": 0.375, "formation_energy_eV_per_atom": -0.537, "structure_is_from": "the Materials Project"}, {"formula": "AuSe", "space_group": "C2/m", "share_of_atoms": 0.125, "formation_energy_eV_per_atom": -0.088, "structure_is_from": "the Materials Project"}, {"formula": "Au", "share_of_atoms": 0.062}], "energy_above_that_mixture_meV_per_atom": 55}, "structure": {"cell": {"a": 5.918, "c": 11.695}, "sites": [["Cu", "2a", 0, 0, 0], ["Au", "2b", 0, 0, 0.5], ["In", "4d", 0, 0.5, 0.25], ["Se", "8i", 0.2353, 0.2353, 0.1159]], "relaxed_in": "r²SCAN+rVV10", "before_relaxation": {"source": "a calculated one from the Alexandria database", "space_group": "I-42m", "cell": {"a": 6.026, "c": 11.898}, "sites": [["Cu", "2a", 0, 0, 0], ["Au", "2b", 0, 0, 0.5], ["In", "4d", 0, 0.5, 0.25], ["Se", "8i", 0.2356, 0.2356, 0.1154]]}}, "notes_on_the_results": {"notes": ["The states at the Fermi level are averaged over about 0.1 eV. The mesh of k-points doesn't resolve so few, so they and the Sommerfeld coefficient are only rough.", "Through its 4 Se, Cu shares corners with 4 Au and 8 In. Through its 4 Se, Au shares corners with 4 Cu and 8 In. Through its 4 Se, In shares corners with 4 Cu, 4 Au and 4 In (In–Se–In 106°).", "No lower state came from starting with parallel spins.", "Any gap is under 0.05 eV, as the valence and conduction bands touch or nearly do.", "With spin–orbit coupling any gap is at most 0.02 eV."]}, "run_times": {"relaxation_and_ground_state": ["The learned potential PET-MAD, first guess at the structure, which DFT may not use (8 atoms): 12 s on 4 vCPUs (Intel Xeon).", "r²SCAN+rVV10 single point, 5 runs (8 atoms): from 10 s (147 k-points, light settings) to 51 s (147 k-points, spin-polarised, light settings) on 4 vCPUs, summing to 2.4 min.", "r²SCAN+rVV10 relaxation (8 atoms, 200 k-points, 4 steps): 8 s on 16 vCPUs (AMD EPYC).", "r²SCAN+rVV10 single point with band energies, 2 runs (8 atoms, 245 k-points): 12 s (bands at 105 k-points) and 24 s (bands at 336 k-points) on 16 vCPUs (AMD EPYC).", "r²SCAN+rVV10 single point with band energies (8 atoms, 245 k-points, bands at 3 k-points): 15 s on 4 vCPUs (AMD EPYC).", "r²SCAN+rVV10 single point with density of states (8 atoms, 5×5×5 k-mesh, 10×10×10 k-mesh for the density of states): 14 s on 16 vCPUs (AMD EPYC).", "r²SCAN+rVV10+SOC single point with density of states (8 atoms, 5×5×5 k-mesh, 10×10×10 k-mesh for the density of states): 69 s on 16 vCPUs (AMD EPYC).", "r²SCAN+rVV10+SOC single point with band energies (8 atoms, 5×5×5 k-mesh, bands at 10 k-points): 18 s on 16 vCPUs (AMD EPYC).", "Together these used 50 vCPU-minutes."]}}